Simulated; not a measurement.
{"formula": "C3H4AgN3", "space_group": "Pna2_1", "property": "orbital make-up of the electronic states", "method": {"name": "r²SCAN+rVV10, with Löwdin's projections of the states", "program": "our DFT code", "known_error": "In our tests on 61 crystals, our DFT code and VASP agreed within 0.05 eV on a centre and 1 point on a share nine times in ten, but another choice of orbitals often changes a share by 10 to 60% of itself, and typically moves a centre by 0.1 eV, or by 0.3 for an early metal's d and 0.7 for a metal's p."}, "notes": ["Our DFT code projects the states on free atoms' orbitals, made orthogonal by Löwdin's method, and our own script averages over energy, so counts and shares are approximate.", "A shell's centre is the mean energy of the middle 80% of its filled states, over all its element's atoms, and its marks are the means around their 10% and 90% points. Its count includes its share of the bonds, so a formally empty shell has one too.", "What a shell has below the lowest energy that is counted, as in the 2s bands of N, O and F, is left out, so its count can be short.", "Energies are from the valence-band top, and states are counted down to −12 eV. A shell may have gaps between its marks, so its centre is a mean and needn't be a level. Weight in a distant band can pull a mark far out, and the centre too.", "The shares of the highest filled and the lowest empty state are means over any states that are degenerate with them. Those within 0.3 eV can differ, since a flatter band nearby can outweigh that state.", "The remaining notes are on the crystal's structure and ground state.", "The gap in r²SCAN+rVV10 is typically 20 to 30% too narrow, by our tests."], "caution": "Some of these results are doubtful; see the notes after them.", "values": {"filled_shells": {"Ag 4d": {"electrons_per_atom": 9.8, "centre_eV": -1.61, "lower_mark_eV": -3.6, "upper_mark_eV": -0.3}, "C 2p": {"electrons_per_atom": 2.6, "centre_eV": -5.47, "lower_mark_eV": -9.3, "upper_mark_eV": -1.4}, "N 2p": {"electrons_per_atom": 3.6, "centre_eV": -4.35, "lower_mark_eV": -9.6, "upper_mark_eV": -0.7}, "H 1s": {"electrons_per_atom": 0.7, "centre_eV": -5.85, "lower_mark_eV": -9.4, "upper_mark_eV": -4.0}}, "shares_within_0.3_eV_of_the_valence_band_top_percent": {"Ag 4d": 57, "N 2p": 30, "C 2p": 4, "the rest": 10}, "shares_within_0.3_eV_of_the_conduction_band_bottom_percent": {"N 2p": 18, "C 2p": 16, "H 1s": 6, "Ag 4d": 2, "the rest": 58}, "shares_of_the_highest_filled_state_percent": {"Ag 4d": 56, "N 2p": 32, "C 2p": 2, "the rest": 10}, "shares_of_the_lowest_empty_state_percent": {"N 2p": 8, "Ag 4d": 5, "C 2p": 4, "H 1s": 4, "the rest": 79}}, "structure": {"cell": {"a": 11.099, "b": 11.024, "c": 3.505}, "sites": [["Ag", "4a", 0.1149, 0.0998, 0], ["C", "4a", 0.0702, 0.6379, 0.345], ["C", "4a", 0.1316, 0.7443, 0.5128], ["C", "4a", 0.236, 0.3598, 0.2431], ["N", "4a", 0.0765, 0.8478, 0.5953], ["N", "4a", 0.1627, 0.9233, 0.7435], ["N", "4a", 0.25, 0.7473, 0.6023], ["H", "4a", 0.014, 0.3334, 0.7122], ["H", "4a", 0.0494, 0.5699, 0.5627], ["H", "4a", 0.1284, 0.5954, 0.1331], ["H", "4a", 0.1518, 0.3954, 0.347]], "relaxed_in": "r²SCAN+rVV10", "starting_structure": "a measured one from the Crystallography Open Database"}, "ground_state": {"method": "r²SCAN+rVV10", "program": "our DFT code", "energy_above_hull_meV_per_atom": 216, "magnetic_order": "none"}, "notes_on_the_results": {"notes": ["The rest of the states lies in shells that aren't named, such as most elements' outer s, or in no orbital, as between the atoms. At the conduction-band bottom it is so large that the named shells are a poor description. Most metals' empty p shells aren't projected on, so their neighbours' counts and shares take in part of that weight.", "The remaining notes are on the crystal's structure and ground state.", "Its volume ends 8% smaller and its cell's c ends 8% shorter than in the measured structure from which it began."]}, "run_times": {"this_property": ["Our DFT code, r²SCAN+rVV10 single point with density of states (44 atoms, 63 k-points, 400-point k-mesh for the density of states): 96 s on 16 vCPUs (AMD EPYC)."]}}